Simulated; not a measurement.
{"formula": "MgBe2As2", "space_group": "P-3m1", "property": "Seebeck coefficient against doping and temperature", "of": {"carriers": "holes"}, "method": {"name": "Boltzmann equation at a constant relaxation time, on r²SCAN's bands with spin–orbit coupling", "program": "The DFT code and BoltzTraP2 26.3.1", "known_error": "In our tests on 18 doped crystals with gaps under 1 eV in r²SCAN, it missed 76 measured coefficients by 24 μV/K in the median, and nine in ten by under 100."}, "notes": ["BoltzTraP2 interpolated the bands from 158 k-points that symmetry leaves distinct, and misses further points near the edges by about 1 meV.", "Each mass is that of one parabolic band with as many holes and the same conductivity or Seebeck coefficient. Those are of the holes alone, and count the undoped crystal's own among them.", "The values without an axis are for grains of all orientations side by side.", "While one sign of carrier conducts, the coefficient depends on how the relaxation time changes with energy, and not on its length. The second set of values has scattering in proportion to the density of states, which in doped crystals missed measurements by more, nearly always falling short, and sometimes had the wrong sign.", "Doping only moves the Fermi level in the static crystal's bands, which is crude at 10²¹ per cm³. Phonon drag and polarons are left out, and whether the crystal can be so doped or so heated isn't calculated."], "caution": "Some of these results are doubtful; see the notes after them.", "structure": {"cell": {"a": 3.779, "c": 6.416}, "sites": [["Mg", "1a", 0, 0, 0], ["Be", "2d", "1/3", "2/3", 0.375], ["As", "2d", "1/3", "2/3", 0.7362]], "relaxed_in": "r²SCAN", "starting_structure": "a calculated one from the Materials Project"}, "values": {"net_doping_per_cm3": [1e+18, 1e+19, 1e+20, 1e+21], "seebeck_coefficient_microvolt_per_K": {"300 K": [388, 204, 88, 32], "600 K": [516, 324, 167, 64], "900 K": [319, 400, 226, 94]}, "seebeck_coefficient_with_scattering_by_density_of_states_microvolt_per_K": {"300 K": [316, 135, 34, 16], "600 K": [424, 233, 87, 32], "900 K": [175, 298, 136, 50]}, "seebeck_coefficient_by_axis_microvolt_per_K": {"a": {"300 K": [385, 200, 86, 33], "600 K": [513, 321, 166, 64], "900 K": [393, 400, 227, 93]}, "c": {"300 K": [416, 230, 100, 27], "600 K": [534, 343, 171, 64], "900 K": [50, 398, 225, 102]}}, "conductivity_over_relaxation_time_1e18_per_ohm_m_s": {"300 K": [0.063, 0.59, 4.5, 42], "600 K": [0.051, 0.49, 4.5, 42], "900 K": [0.067, 0.46, 4.4, 41]}, "conductivity_over_relaxation_time_by_axis_1e18_per_ohm_m_s": {"a": {"300 K": [0.083, 0.77, 5.6, 54], "600 K": [0.065, 0.63, 5.6, 53], "900 K": [0.079, 0.58, 5.5, 52]}, "c": {"300 K": [0.023, 0.23, 2.3, 18], "600 K": [0.023, 0.23, 2.2, 18], "900 K": [0.044, 0.22, 2.2, 19]}}, "undoped_seebeck_coefficient_microvolt_per_K": {"600 K": -220, "900 K": -174}, "undoped_seebeck_coefficient_with_scattering_by_density_of_states_microvolt_per_K": {"600 K": -265, "900 K": -262}, "undoped_seebeck_coefficient_by_axis_microvolt_per_K": {"a": {"600 K": -53, "900 K": -51}, "c": {"600 K": -557, "900 K": -412}}, "undoped_conductivity_over_relaxation_time_1e18_per_ohm_m_s": {"600 K": 0.0026, "900 K": 0.058}, "undoped_conductivity_over_relaxation_time_by_axis_1e18_per_ohm_m_s": {"a": {"600 K": 0.0026, "900 K": 0.057}, "c": {"600 K": 0.0026, "900 K": 0.059}}, "undoped_carriers_of_each_sign_per_cm3": {"600 K": 1.9e+16, "900 K": 4.3e+17}, "fermi_level_below_the_valence_band_top_eV": {"300 K": [-0.05, 0.02, 0.13, 0.43], "600 K": [-0.17, -0.05, 0.11, 0.42], "900 K": [-0.31, -0.14, 0.07, 0.41]}, "conductivity_mass_in_electron_masses": {"300 K": [0.45, 0.48, 0.63, 0.67], "600 K": [0.56, 0.57, 0.63, 0.68], "900 K": [0.61, 0.61, 0.64, 0.68]}, "seebeck_mass_in_electron_masses": {"300 K": [0.44, 0.46, 0.67, 1.1], "600 K": [0.6, 0.62, 0.77, 1.1], "900 K": [0.76, 0.77, 0.86, 1.1]}, "highest_power_factor_over_relaxation_time_1e10_W_per_m_K2_s": {"300 K": 5.1, "600 K": 18, "900 K": 36}, "doping_at_that_power_factor_per_cm3": {"300 K": 4e+20, "600 K": 6e+20, "900 K": 1e+21}, "seebeck_coefficient_at_that_power_factor_microvolt_per_K": {"300 K": 52, "600 K": 86, "900 K": 94}, "with_a_coefficient_of_at_least_100_microvolt_per_K": {"highest_power_factor_over_relaxation_time_1e10_W_per_m_K2_s": {"300 K": 3.1, "600 K": 17, "900 K": 36}, "doping_at_that_power_factor_per_cm3": {"300 K": 7e+19, "600 K": 4e+20, "900 K": 9e+20}, "seebeck_coefficient_at_that_power_factor_microvolt_per_K": {"300 K": 101, "600 K": 101, "900 K": 101}}, "gap_of_these_bands_eV": 0.75}, "ground_state": {"method": "r²SCAN", "program": "dft", "energy_above_hull_meV_per_atom": 0, "magnetic_order": "none"}, "notes_on_the_results": {"notes": ["The undoped crystal's own electrons and holes change the coefficient by 10 μV/K or more up to 10¹⁸ per cm³ at 900 K, and the second set's often at heavier doping and lower temperature too. Those values hang on the gap, and on giving electrons and holes the same relaxation time. r²SCAN usually makes a gap too narrow. HSE06 gives these bands a gap of 0.84 eV.", "The bands have a gap of 0.75 eV, against a gap of 0.86 eV without spin–orbit coupling.", "Within 0.3 eV of their top, the valence bands have maxima at Γ (one valley) and at Γ (one valley, 0.16 eV lower).", "The undoped values hang on the gap, and the coefficient above all on the assumption that electrons and holes have the same relaxation time. At 600 K they hold only for a perfect crystal, since a real one's defects can outnumber so few carriers. At 300 K the gap is too wide for the sums to give them.", "The highest power factor is sought among the dopings of 10¹⁷ to 10²¹ per cm³ that give the coefficient the carriers' own sign, and leave the Fermi level within 0.5 eV of the gap. At 900 K it is still rising at one of those limits. At 300, 600 and 900 K its coefficient is under 100 μV/K in size, so the carriers' own conduction of heat would leave a poor thermoelectric.", "The remaining notes are on the crystal's structure and ground state.", "At its size, the gap in r²SCAN is typically 20 to 40% too narrow, by our tests, and can be under half the real one."]}, "run_times": {"this_property": ["r²SCAN+SOC single point with band energies, 2 runs (5 atoms, 288 k-points): 6 s (bands at 85 k-points) and 7 s (bands at 69 k-points) on 16 vCPUs (AMD EPYC).", "r²SCAN+SOC single point with band energies (5 atoms, 288 k-points, bands at 44 k-points): 15 s on 4 vCPUs (AMD EPYC).", "BoltzTraP2, band interpolation and Boltzmann transport (5 atoms, 5 bands, 158 irreducible k-points): 5 s on 4 vCPUs (Intel Xeon).", "BoltzTraP2, band interpolation and search for valleys (5 atoms, 5 bands, 158 irreducible k-points): 3 s on 4 vCPUs (Intel Xeon).", "Together these used 5.0 vCPU-minutes."]}}